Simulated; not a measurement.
{"formula": "AgCd2GaSe4", "space_group": "I-42m", "property": "point defect", "of": {"defect": "Si on Ga's site"}, "method": {"name": "HSE06 supercell at one k-point, with the atoms held where r²SCAN+rVV10 left them after a search in PBEsol, and corrected for its size", "program": "VASP 6.6.1, with our DFT code for the band gap and the permittivities, and pydefect 0.10.1 for the correction", "known_error": "Twenty donors' levels were 0.13 eV from measured ones on average, but the eight deeper than 0.1 eV were 0.3 off and the worst 1.2."}, "notes": ["Charges from +1 to −1 were calculated, in a supercell of 48 atoms whose images lie 11.2 Å apart. There, at one mean-value k-point, away from Γ, VASP relaxed twelve defect structures with PBEsol, and then, with r²SCAN+rVV10, the best at each charge that the defect held. A relaxation stops, often at its first step in the second functional, once it is predicted to gain under 4 meV more in the first or 8 meV in the second, and that gain is counted. One that runs out of steps may have up to 50 meV left. The size correction (after Kumagai and Oba) uses a static permittivity of 10.1 to 10.2 by axis.", "Only the nearest neighbours are listed, so longer bonds may be left out.", "A shallow level's depth isn't the hybrid's own, since the model takes its mass and permittivity from the study in r²SCAN.", "The remaining notes are on the crystal's structure and ground state.", "r²SCAN+rVV10 puts Cu's and Ag's filled d levels too high, so such a compound's gap is typically 0.6 to 1.1 eV too narrow, and can close."], "caution": "Some of these results are doubtful; see the notes after them.", "structure": {"cell": {"a": 6.053, "c": 11.533}, "sites": [["Ag", "2a", 0, 0, 0], ["Cd", "4d", 0, 0.5, 0.25], ["Ga", "2b", 0, 0, 0.5], ["Se", "8i", 0.2334, 0.2334, 0.383]], "relaxed_in": "r²SCAN+rVV10", "starting_structure": "a calculated one from the Alexandria database"}, "values": {"host_band_gap_eV": 1.44, "stable_charges": [1, 0], "transition_levels": [{"charges": "+1/0", "above_valence_band_eV": 1.43, "below_conduction_band_eV": 0.01, "kind": "shallow donor"}]}, "ground_state": {"method": "r²SCAN+rVV10", "program": "our DFT code", "energy_above_hull_meV_per_atom": 2, "magnetic_order": "none"}, "notes_on_the_results": {"notes": ["VASP then ran HSE06 on two of the defect's structures and on the perfect cell, with the atoms held. Those are the states that were stable in r²SCAN or might become so, and the hybrid hasn't tested any other charge. The valence-band top is the perfect cell's highest level, moved by r²SCAN's step from its k-point to the true top, and the gap of 1.4 eV is HSE06's by our DFT code.", "As the Fermi level rises through the gap, the defect's charge goes from +1 to 0. (+1/0) is shallow: no deeper state of its electron was found, and a hydrogen-like model with a calculated band mass of 0.11 free-electron masses binds it by roughly 0.015 eV. No negative state was found to be stable in the gap.", "Counting from the valence-band top, the study from r²SCAN+rVV10's energies, in the same gap, has (+1/0) shallow, about 0.015 eV from the conduction-band bottom by a hydrogen-like model.", "At a charge of +1, it has 4 Se at 2.29 Å, where Ga had 4 Se at 2.41 Å.", "In HSE06 some of the charge is in a band at a charge of 0, so that state is left out.", "These further numbers aren't settled. A state at a charge of 0 isn't counted, since some of the charge is in a band. If it is counted, then by HSE06's own states, at +1 and 0, (+1/0) lies 0.75 eV inside the conduction band. The energy of so spread an electron depends on the cell. At its one k-point, the perfect crystal's lowest empty level lies 1.11 eV above the conduction-band bottom, and the electron gains up to 0.10 eV by exchange with itself."]}, "run_times": {"this_property": ["Our DFT code, r²SCAN single point, 2 runs (8 atoms): 9 s (75 k-points) and 14 s (200 k-points) on 4 vCPUs (AMD EPYC).", "Our DFT code, r²SCAN single point with band energies, 3 runs (8 atoms, 5×5×5 k-mesh): from 10 s (bands at 3 k-points) to 25 s (bands at 70 k-points) on 4 vCPUs (AMD EPYC), summing to 47 s.", "Our DFT code, HSE06 single point with band energies (8 atoms, 75 k-points, bands at 1 k-point): 47 s on 16 vCPUs (AMD EPYC).", "Our DFT code, r²SCAN DFPT Γ-point phonons, permittivity and Born charges with their ground state (8 atoms, 5×5×5 k-mesh, further k-points of its own for the field's response): 67 s on 16 vCPUs (AMD EPYC).", "pydefect, finite-size charge corrections, 12 runs: 2 to 3 s each on 4 vCPUs (AMD EPYC), summing to 27 s.", "Its runs, timed or not, include those on the perfect crystal, and the semilocal search for the defect's structures."]}}